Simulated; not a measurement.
{"formula": "Ca2EuAsCl3", "space_group": "P4/mmm", "property": "plasma frequency and Fermi velocity", "method": {"name": "r²SCAN+rVV10", "program": "The DFT code and BoltzTraP2 26.3.1", "known_error": "In our tests on 28 metals, its plasma frequencies missed the measured ones by 13% in the median and were mostly too high, most of all in the magnets Fe and FeSn, at 1.7 and 2.6 times the measured."}, "notes": ["These are the figures of the magnetic order that is given, and can change much with that order.", "The remaining notes are on the crystal's structure and ground state.", "r²SCAN can make the volume of a compound of divalent Eu 5% too small."], "caution": "Some of these results are doubtful; see the notes after them.", "values": {"plasma_frequency_eV": null, "rms_fermi_velocity_1e5_m_per_s": null, "resistivity_times_mean_free_path_1e-16_ohm_m2": null, "spin_polarisation_of_current_percent": null}, "structure": {"cell": {"a": 5.759, "c": 5.87}, "sites": [["Ca", "2e", 0, 0.5, 0.5], ["Eu", "1a", 0, 0, 0], ["As", "1b", 0, 0, 0.5], ["Cl", "1d", 0.5, 0.5, 0.5], ["Cl", "2f", 0, 0.5, 0]], "relaxed_in": "r²SCAN+rVV10", "starting_structure": "a calculated one from the Open Quantum Materials Database"}, "ground_state": {"method": "r²SCAN+rVV10", "program": "dft", "energy_above_hull_meV_per_atom": 22, "magnetic_order": "ferromagnetic", "kind_of_order_is_decided_in_this_method": false}, "notes_on_the_results": {"notes": ["BoltzTraP2 interpolated the bands from 270 irreducible k-points. The sums over the Fermi surface are at 300 K, without spin–orbit coupling. The plasma frequency is Drude's, unscreened. All electrons are taken to have one mean free path λ, which isn't calculated. Correlations that make electrons heavier are left out. The figures below failed a check, so they are only a guide, and aren't given as values.", "The plasma frequency is 0.11 eV in the ab plane and 0.20 along c, with a root mean square of 0.15. The root-mean-square velocity is 1.65 × 10⁵ m/s.", "The resistivity times λ is 6800 × 10⁻¹⁶ Ω m² in the ab plane and 2800 along c, with a harmonic mean of 4600. A product of over 999 isn't given as a value, since it is only rough, and the k-mesh's noise can make it far too low.", "The mean plasma frequency is 0.15 eV for the majority spin and 0.00 eV for the minority spin, which add in squares. In these sums the two spins have 0.01 and 0.00 states per eV and atom. With one relaxation time, the current's spin polarisation is 100%, in favour of the majority spin.", "With under 0.02 states per eV and atom at the Fermi level the sums are unsure, since the k-meshes may miss or misjudge such small pockets of carriers. The valence and conduction bands overlap by next to nothing, if at all, so the number of carriers depends strongly on the temperature.", "A plasma frequency under 0.2 eV may be mostly the k-mesh's noise.", "r²SCAN+rVV10 puts europium's filled 4f states too high, so the real crystal may be a semiconductor, with no Fermi surface.", "The remaining notes are on the crystal's structure and ground state.", "The magnetic order is undecided, since the lowest states are too close to rank with confidence.", "The gap depends on the order: in r²SCAN+rVV10 and on the same k-points, another state, with opposed spins and no net moment, has a gap of 0.25 eV.", "r²SCAN puts europium's filled 4f states too high, which often closes a gap, and then makes its magnetic order unreliable. In that functional the crystal's electrons nearly fill whole bands, so the real one may well be a semiconductor.", "r²SCAN+rVV10 can choose the wrong magnetic order in a metal."]}, "run_times": {"this_property": ["r²SCAN+rVV10 single point with band energies, 5 runs (7 atoms, 432 k-points, spin-polarised): from 19 s (bands at 48 k-points) to 27 s (bands at 320 k-points) on 16 vCPUs (Intel Xeon), summing to 1.8 min.", "BoltzTraP2, band interpolation and Boltzmann transport, 3 runs (7 atoms, 13 bands): from 3 s (115 irreducible k-points) to 5 s (270 irreducible k-points) on 4 vCPUs (AMD EPYC), summing to 12 s.", "Together these used 30 vCPU-minutes."]}}